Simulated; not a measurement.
{"material": "amorphous Mg₀.₇Hf₀.₃O₁.₃ on 4H-SiC", "family": "amorphous insulators on GaN and silicon carbide", "design": {"channel": "4H-SiC", "host": "Mg", "guest": "Hf", "share": 0.3, "nitrogen": 0}, "what": "one cell of amorphous Mg₀.₇Hf₀.₃O₁.₃", "formula": "Hf15Mg35O65", "method": "Quenched from the melt with the learned potential PET-MAD, which also gave the vibrations, and relaxed with its cell in r²SCAN (our DFT code). The gap with vibrations is from one snapshot, so its difference from the gap at rest is noisy. A gap is at Γ. It passes over one filled level for every 20 anions, and up to as many empty ones that are spread over fewer than ten atoms. The optical permittivity is from r²SCAN in VASP.", "check_against_measurements": {"summary": "Barriers for holes were compared with 18 photoemission values from three groups, mostly of simple oxides on GaN. A change of insulator within one group's values was 0.63 eV off, against 1.03 eV for predicting no change, but among the metal oxides alone it was hardly better than predicting no change. Barriers for electrons failed the same check (1.6 eV off, no better than no change), and oxynitrides, the interface's own dipole and the other properties are unchecked.", "properties": {"barrier for holes": {"bar": "missed, with an error in a change of 0.63 eV, where 0.5 was allowed and predicting no change gives 1.03", "least_change_taken_as_resolved": "0.65 eV"}}, "failed": {"barrier for electrons": "an error in a change of 1.63 eV, against a bar of 0.50 and 1.60 for predicting no change"}}, "known_limit": "Against 12 measured cases on GaN and SiC, ten of this method's conduction edges were within about 0.8 eV, as often high as low. MgO's was about 3 eV too low, and that of an oxide of Al and Ti 1.5 eV too high. So a change in the barrier for electrons between insulators was no better than predicting none.", "caveats": ["By our own rule, a cell is partly crystallised if its cations' strongest Bragg peak is over half a perfect crystal's. Glassy ones have 0.15 to 0.4 of it, and some lie between.", "The hybrid's gaps of these glasses can miss those of real films by about 2 eV either way. Silica's is 9.9 eV against a measured 8.9 (Afanas'ev and Stesmans, 2000), and MgO's barriers on GaN are 2.3 eV for holes and 0.1 for electrons, against a measured 1.2 and 2.8 (Supardan and colleagues, 2019)."], "quench_ps": 14.4, "partly_crystallised": false, "density_g_cm3": 5.361, "optical_permittivity_zz": 3.274, "gap_ev": {"r2scan": 3.887, "hse06": 4.86, "dielectric_dependent_pbe0": 6.107, "dielectric_dependent_pbe0_with_vibrations": 5.924}, "cations": {"Hf": {"anions_around": 6.067, "median_bond_angstrom": 2.093}, "Mg": {"anions_around": 4.571, "median_bond_angstrom": 2.036}}, "largest_force_left_ev_angstrom": 0.035, "structure_from_learned_potential": {"lattice_angstrom": [[11.241, 0.0, 0.0], [0.0, 11.241, 0.0], [0.0, 0.0, 11.241]], "sites_fractional": [["O", 0.9182, 0.8557, 0.0762], ["Hf", 0.5653, 0.1298, 0.6322], ["O", 0.3095, 0.4211, 0.0378], ["O", 0.0285, 0.367, 0.0727], ["Mg", 0.933, 0.6748, 0.6039], ["O", 0.675, 0.697, 0.18], ["Mg", 0.1029, 0.2168, 0.1406], ["Mg", 0.9016, 0.9566, 0.6469], ["Mg", 0.7143, 0.5926, 0.0513], ["Mg", 0.147, 0.4787, 0.0149], ["O", 0.833, 0.6828, 0.9365], ["Mg", 0.5191, 0.0606, 0.9763], ["O", 0.7865, 0.4335, 0.0556], ["Mg", 0.129, 0.4721, 0.7015], ["O", 0.9518, 0.8307, 0.3321], ["Mg", 0.3537, 0.29, 0.9184], ["Hf", 0.2193, 0.6965, 0.8946], ["Mg", 0.9083, 0.3863, 0.9448], ["O", 0.2002, 0.1821, 0.521], ["Mg", 0.3413, 0.8361, 0.3685], ["O", 0.7336, 0.1951, 0.7008], ["O", 0.013, 0.8235, 0.6463], ["Mg", 0.2878, 0.6977, 0.1671], ["O", 0.1377, 0.3989, 0.5314], ["O", 0.9133, 0.6236, 0.2024], ["Mg", 0.6571, 0.8518, 0.6596], ["O", 0.3391, 0.7039, 0.4932], ["O", 0.1376, 0.8599, 0.9246], ["Mg", 0.7326, 0.6099, 0.8053], ["O", 0.1173, 0.5555, 0.8544], ["O", 0.9658, 0.2946, 0.8122], ["Mg", 0.5873, 0.8605, 0.1679], ["O", 0.0883, 0.6322, 0.4918], ["O", 0.2967, 0.5138, 0.619], ["O", 0.5429, 0.5059, 0.1262], ["O", 0.5971, 0.6241, 0.9185], ["O", 0.7243, 0.9053, 0.2955], ["Hf", 0.7997, 0.7286, 0.3076], ["Mg", 0.0548, 0.6639, 0.3099], ["O", 0.3505, 0.5617, 0.2731], ["Mg", 0.3295, 0.3968, 0.2154], ["Mg", 0.3652, 0.0969, 0.2026], ["Mg", 0.9834, 0.0104, 0.0565], ["O", 0.7815, 0.9264, 0.773], ["Hf", 0.5989, 0.042, 0.3637], ["Hf", 0.8825, 0.0001, 0.3266], ["Mg", 0.1957, 0.293, 0.3915], ["O", 0.5501, 0.5634, 0.6467], ["O", 0.9128, 0.0351, 0.4899], ["O", 0.9271, 0.2811, 0.5335], ["O", 0.1428, 0.6475, 0.0627], ["Hf", 0.529, 0.6139, 0.2734], ["O", 0.5752, 0.491, 0.3946], ["O", 0.7394, 0.4295, 0.8117], ["Mg", 0.404, 0.9583, 0.7571], ["Hf", 0.2556, 0.9943, 0.985], ["O", 0.7616, 0.134, 0.2891], ["O", 0.1944, 0.7567, 0.2919], ["O", 0.6393, 0.983, 0.5341], ["O", 0.4135, 0.0473, 0.6134], ["Hf", 0.4476, 0.5337, 0.975], ["Hf", 0.2516, 0.5421, 0.4424], ["O", 0.6316, 0.8758, 0.9984], ["Hf", 0.3969, 0.6649, 0.6632], ["Mg", 0.16, 0.7858, 0.5461], ["O", 0.2374, 0.0453, 0.8034], ["O", 0.4204, 0.0218, 0.3603], ["O", 0.111, 0.4793, 0.3235], ["O", 0.558, 0.059, 0.7971], ["Mg", 0.0356, 0.143, 0.5472], ["O", 0.0237, 0.0679, 0.7081], ["Mg", 0.5098, 0.3505, 0.4656], ["O", 0.2476, 0.239, 0.2341], ["Mg", 0.9759, 0.6979, 0.0527], ["Hf", 0.9801, 0.4548, 0.4621], ["O", 0.3448, 0.378, 0.4158], ["Mg", 0.7268, 0.1018, 0.848], ["Mg", 0.9105, 0.4455, 0.1836], ["O", 0.6434, 0.7055, 0.406], ["O", 0.2025, 0.9245, 0.45], ["Mg", 0.1249, 0.9117, 0.7522], ["O", 0.4995, 0.3838, 0.8859], ["Hf", 0.6822, 0.5749, 0.523], ["Hf", 0.109, 0.1778, 0.8172], ["O", 0.4777, 0.2945, 0.6315], ["Hf", 0.8402, 0.3387, 0.683], ["O", 0.3679, 0.6974, 0.0141], ["Mg", 0.1315, 0.9187, 0.2863], ["O", 0.721, 0.4008, 0.5566], ["O", 0.4522, 0.7771, 0.2453], ["O", 0.5036, 0.8036, 0.7295], ["O", 0.1012, 0.1213, 0.9883], ["Mg", 0.6546, 0.3569, 0.9677], ["O", 0.5578, 0.0419, 0.1729], ["O", 0.7551, 0.6948, 0.6517], ["Mg", 0.2972, 0.3183, 0.61], ["O", 0.4041, 0.9204, 0.9312], ["O", 0.8552, 0.61, 0.4438], ["O", 0.602, 0.2023, 0.4443], ["O", 0.3641, 0.1437, 0.0158], ["Mg", 0.7155, 0.1163, 0.1179], ["O", 0.2274, 0.3067, 0.7818], ["O", 0.8279, 0.0458, 0.9878], ["Hf", 0.7959, 0.865, 0.9443], ["O", 0.879, 0.3799, 0.334], ["O", 0.3605, 0.5969, 0.8244], ["Mg", 0.569, 0.4079, 0.7271], ["O", 0.946, 0.4973, 0.6467], ["O", 0.2443, 0.972, 0.1597], ["O", 0.2485, 0.7793, 0.7197], ["Mg", 0.5072, 0.7813, 0.9112], ["O", 0.6454, 0.1905, 0.9833], ["Mg", 0.7743, 0.2706, 0.4164], ["Mg", 0.3033, 0.053, 0.49], ["O", 0.0146, 0.065, 0.2237]]}, "structure_after_r2scan": {"lattice_angstrom": [[11.161, -0.007, 0.031], [-0.007, 11.261, 0.16], [0.031, 0.16, 11.259]], "sites_fractional": [["O", 0.9112, 0.8528, 0.0847], ["Hf", 0.5657, 0.1318, 0.6307], ["O", 0.3168, 0.4188, 0.0486], ["O", 0.0342, 0.3618, 0.0801], ["Mg", 0.9319, 0.6754, 0.5978], ["O", 0.6788, 0.7029, 0.1726], ["Mg", 0.1067, 0.2102, 0.1426], ["Mg", 0.8974, 0.9545, 0.6475], ["Mg", 0.7155, 0.5939, 0.0481], ["Mg", 0.1549, 0.4768, 0.0447], ["O", 0.8353, 0.6877, 0.9315], ["Mg", 0.5177, 0.0633, 0.9764], ["O", 0.8013, 0.4418, 0.0355], ["Mg", 0.1275, 0.4636, 0.7099], ["O", 0.9544, 0.8324, 0.3321], ["Mg", 0.3524, 0.2928, 0.9232], ["Hf", 0.2128, 0.6854, 0.898], ["Mg", 0.9457, 0.4169, 0.9333], ["O", 0.1977, 0.1811, 0.5241], ["Mg", 0.3435, 0.8377, 0.3686], ["O", 0.7351, 0.1941, 0.6981], ["O", 0.0107, 0.8226, 0.6446], ["Mg", 0.2932, 0.7038, 0.1681], ["O", 0.138, 0.3996, 0.5342], ["O", 0.9146, 0.6205, 0.1999], ["Mg", 0.6525, 0.8507, 0.6598], ["O", 0.3391, 0.7056, 0.4971], ["O", 0.1334, 0.8516, 0.9278], ["Mg", 0.7332, 0.6139, 0.8008], ["O", 0.1005, 0.5378, 0.8741], ["O", 0.9685, 0.299, 0.811], ["Mg", 0.5891, 0.8657, 0.1685], ["O", 0.0878, 0.6317, 0.489], ["O", 0.2965, 0.5111, 0.6209], ["O", 0.5522, 0.51, 0.1258], ["O", 0.5969, 0.6286, 0.9143], ["O", 0.7243, 0.9081, 0.2948], ["Hf", 0.804, 0.7308, 0.2998], ["Mg", 0.0585, 0.6586, 0.3031], ["O", 0.3543, 0.5626, 0.2728], ["Mg", 0.3375, 0.3941, 0.2264], ["Mg", 0.364, 0.0934, 0.201], ["Mg", 0.9809, 0.0072, 0.0603], ["O", 0.7764, 0.9242, 0.7742], ["Hf", 0.599, 0.0432, 0.3643], ["Hf", 0.8819, 0.0017, 0.3282], ["Mg", 0.1922, 0.2949, 0.3932], ["O", 0.547, 0.5677, 0.6426], ["O", 0.9108, 0.0364, 0.4901], ["O", 0.9277, 0.2824, 0.5358], ["O", 0.1432, 0.6464, 0.0717], ["Hf", 0.5325, 0.6166, 0.2697], ["O", 0.5748, 0.4934, 0.3931], ["O", 0.7305, 0.4354, 0.7962], ["Mg", 0.4033, 0.9633, 0.7591], ["Hf", 0.2529, 0.9896, 0.9852], ["O", 0.7622, 0.1366, 0.2874], ["O", 0.1979, 0.7539, 0.2958], ["O", 0.6396, 0.9837, 0.5342], ["O", 0.4126, 0.0509, 0.612], ["Hf", 0.4515, 0.5322, 0.9768], ["Hf", 0.2527, 0.544, 0.4444], ["O", 0.6283, 0.881, 0.9978], ["Hf", 0.3919, 0.6629, 0.6672], ["Mg", 0.1574, 0.7843, 0.5444], ["O", 0.2338, 0.0397, 0.8024], ["O", 0.4207, 0.0176, 0.3606], ["O", 0.1159, 0.4782, 0.3241], ["O", 0.5557, 0.062, 0.7973], ["Mg", 0.032, 0.1427, 0.5506], ["O", 0.0172, 0.0655, 0.7125], ["Mg", 0.5112, 0.3523, 0.4661], ["O", 0.2504, 0.2358, 0.2391], ["Mg", 0.976, 0.7004, 0.0505], ["Hf", 0.9795, 0.4554, 0.4622], ["O", 0.3448, 0.3771, 0.4166], ["Mg", 0.7265, 0.1015, 0.8468], ["Mg", 0.908, 0.441, 0.1782], ["O", 0.6449, 0.7059, 0.3975], ["O", 0.2018, 0.9244, 0.4494], ["Mg", 0.121, 0.9062, 0.7541], ["O", 0.5013, 0.3857, 0.8888], ["Hf", 0.6822, 0.5766, 0.5191], ["Hf", 0.1065, 0.1739, 0.8174], ["O", 0.4784, 0.2958, 0.6316], ["Hf", 0.8384, 0.3406, 0.6833], ["O", 0.3659, 0.6947, 0.0098], ["Mg", 0.1284, 0.9138, 0.2894], ["O", 0.724, 0.4025, 0.5487], ["O", 0.4521, 0.7794, 0.2414], ["O", 0.496, 0.8042, 0.7316], ["O", 0.1004, 0.118, 0.9886], ["Mg", 0.6703, 0.3577, 0.9531], ["O", 0.557, 0.0457, 0.172], ["O", 0.7538, 0.6981, 0.6448], ["Mg", 0.2958, 0.3156, 0.6103], ["O", 0.4036, 0.9222, 0.9334], ["O", 0.8559, 0.6108, 0.4397], ["O", 0.5998, 0.2033, 0.4417], ["O", 0.3593, 0.1413, 0.0147], ["Mg", 0.7162, 0.1187, 0.1156], ["O", 0.2276, 0.3031, 0.7839], ["O", 0.8287, 0.0441, 0.986], ["Hf", 0.7933, 0.8661, 0.9465], ["O", 0.8815, 0.381, 0.3331], ["O", 0.3497, 0.5842, 0.8277], ["Mg", 0.5609, 0.4129, 0.7262], ["O", 0.946, 0.4988, 0.647], ["O", 0.242, 0.9676, 0.1606], ["O", 0.239, 0.7683, 0.7241], ["Mg", 0.5057, 0.7846, 0.9133], ["O", 0.6475, 0.1926, 0.9787], ["Mg", 0.7759, 0.2718, 0.4178], ["Mg", 0.3015, 0.0533, 0.4884], ["O", 0.0146, 0.0645, 0.2235]]}, "run_times": ["r²SCAN and HSE06 on the channel's crystal in our DFT code (8 atoms): 8 s on 16 vCPUs (Intel Xeon).", "melt, quench and vibrations of the glass with PET-MAD, 6 runs (115 atoms): 2,476 to 5,601 s each on 4 vCPUs (AMD EPYC).", "r²SCAN relaxation of the glass in our DFT code, 6 runs (115 atoms): 113 to 581 s each on 16 vCPUs (AMD EPYC, Intel Xeon).", "levels of the glass in our DFT code, once with HSE06 and twice with dielectric-dependent PBE0, 6 runs (115 atoms): 352 to 670 s each on 16 vCPUs (AMD EPYC, Intel Xeon).", "melt and quench of the insulator on the channel with PET-MAD, 10 runs (288 atoms): 747 to 1,734 s each on 16 vCPUs (AMD EPYC, Intel Xeon).", "r²SCAN relaxation of the stack in our DFT code, 10 runs (384 atoms): 267 to 905 s each on 16 vCPUs (Intel Xeon)."]}